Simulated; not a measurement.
{"formula": "Li6Si2O7", "space_group": "P-42_1m", "property": "Raman spectrum", "method": {"name": "harmonic modes at Γ, from force constants, Born charges and Raman tensors by perturbation theory in r²SCAN, with Placzek's formula for a powder's areas at 532 nm and 300 K, off resonance", "program": "The DFT code, with our own scripts for the modes, their symmetries and their areas", "known_error": "In our tests on 40 insulators, half of 110 measured Raman lines were met within 1.4%, and nine in ten within 7%; the line of largest area was the one that is measured strongest in 8 of 10 crystals (whose spectra we took from memory), and no efficiency was set against a measured one."}, "notes": ["Strongest means of largest area. Widths aren't calculated, and a narrow line may stand taller.", "Only a few kinds of bond are examined in naming a mode's motion, so it may also stretch others.", "The remaining notes are on the crystal's structure and ground state.", "The gap in r²SCAN is typically 20 to 30% too narrow, by our tests."], "structure": {"cell": {"a": 7.693, "c": 4.83}, "sites": [["Li", "4e", 0.1109, 0.6109, 0.1854], ["Li", "8f", 0.0827, 0.136, 0.2036], ["Si", "4e", 0.3558, 0.8558, 0.3212], ["O", "2c", 0, 0.5, 0.8157], ["O", "4e", 0.3692, 0.8692, 0.656], ["O", "8f", 0.0985, 0.1635, 0.7897]], "relaxed_in": "r²SCAN", "starting_structure": "a measured one from the Crystallography Open Database"}, "values": {"lines_allowed_by_symmetry": 56, "strongest_line_cm-1": 897, "strongest_line_percent_of_area": 35, "strongest_line_efficiency_1e-9_per_cm_per_sr": 24, "total_efficiency_1e-9_per_cm_per_sr": 69, "lines": [{"frequency_cm-1": 132, "symmetry": "E", "area_percent_of_strongest": "<1", "kinetic_energy_and_motion": "O 86%; bends Si₂O₇ groups"}, {"frequency_cm-1": 156, "symmetry": "E", "area_percent_of_strongest": "<1", "kinetic_energy_and_motion": "O 69%, Si 16%; turns Si₂O₇ groups"}, {"frequency_cm-1": 181, "symmetry": "A1", "area_percent_of_strongest": 6, "kinetic_energy_and_motion": "O 53%, Si 35%; shifts Si₂O₇ groups"}, {"frequency_cm-1": 196, "symmetry": "E", "area_percent_of_strongest": "<1", "kinetic_energy_and_motion": "O 50%, Li 34%, Si 16%"}, {"frequency_cm-1": 212, "symmetry": "B1", "area_percent_of_strongest": "<1", "kinetic_energy_and_motion": "O 57%, Li 25%, Si 18%; turns Si₂O₇ groups"}, {"frequency_cm-1": 219, "symmetry": "E", "area_percent_of_strongest": "<1", "kinetic_energy_and_motion": "Li 63%, O 32%"}, {"frequency_cm-1": 232, "symmetry": "B1", "area_percent_of_strongest": "<1", "kinetic_energy_and_motion": "O 82%, Li 18%; bends Si₂O₇ groups"}, {"frequency_cm-1": 236, "symmetry": "E", "area_percent_of_strongest": 1, "kinetic_energy_and_motion": "O 63%, Li 21%, Si 16%"}, {"frequency_cm-1": 246, "symmetry": "A1", "area_percent_of_strongest": 9, "kinetic_energy_and_motion": "O 60%, Li 31%; bends Si₂O₇ groups"}, {"frequency_cm-1": 255, "symmetry": "B1", "area_percent_of_strongest": 6, "kinetic_energy_and_motion": "O 46%, Li 42%"}, {"frequency_cm-1": 273, "symmetry": "E", "area_percent_of_strongest": 1, "kinetic_energy_and_motion": "Li 84%"}, {"frequency_cm-1": 283, "symmetry": "B2", "area_percent_of_strongest": "<1", "kinetic_energy_and_motion": "Li 57%, O 37%"}, {"frequency_cm-1": 290, "symmetry": "E", "area_percent_of_strongest": 5, "kinetic_energy_and_motion": "Li 62%, O 34%"}, {"frequency_cm-1": 291, "symmetry": "B1", "area_percent_of_strongest": "<1", "kinetic_energy_and_motion": "Li 79%, O 19%"}, {"frequency_cm-1": 295, "symmetry": "A1", "area_percent_of_strongest": "<1", "kinetic_energy_and_motion": "O 50%, Li 41%"}, {"frequency_cm-1": 307, "symmetry": "B2", "area_percent_of_strongest": "<1", "kinetic_energy_and_motion": "O 54%, Li 41%; bends Si₂O₇ groups"}, {"frequency_cm-1": 310, "symmetry": "E", "area_percent_of_strongest": 1, "kinetic_energy_and_motion": "Li 80%, O 19%"}, {"frequency_cm-1": 330, "symmetry": "B2", "area_percent_of_strongest": "<1", "kinetic_energy_and_motion": "Li 54%, O 38%"}, {"frequency_cm-1": 330, "symmetry": "E", "area_percent_of_strongest": 1, "kinetic_energy_and_motion": "Li 54%, O 35%"}, {"frequency_cm-1": 339, "symmetry": "A1", "area_percent_of_strongest": 26, "kinetic_energy_and_motion": "Li 51%, O 49%"}, {"frequency_cm-1": 344, "symmetry": "E", "area_percent_of_strongest": 2, "kinetic_energy_and_motion": "O 53%, Li 44%"}, {"frequency_cm-1": 366, "symmetry": "B1", "area_percent_of_strongest": "<1", "kinetic_energy_and_motion": "O 57%, Li 43%"}, {"frequency_cm-1": 376, "symmetry": "B2", "area_percent_of_strongest": "<1", "kinetic_energy_and_motion": "O 54%, Li 33%"}, {"frequency_cm-1": 393, "symmetry": "A1", "area_percent_of_strongest": 4, "kinetic_energy_and_motion": "Li 82%"}, {"frequency_cm-1": 400, "symmetry": "A1", "area_percent_of_strongest": 5, "kinetic_energy_and_motion": "Li 59%, O 39%"}, {"frequency_cm-1": 402, "symmetry": "E", "area_percent_of_strongest": "<1", "kinetic_energy_and_motion": "Li 62%, O 33%"}, {"frequency_cm-1": 424, "symmetry": "E", "area_percent_of_strongest": 2, "kinetic_energy_and_motion": "Li 50%, O 49%"}, {"frequency_cm-1": 425, "symmetry": "B2", "area_percent_of_strongest": 1, "kinetic_energy_and_motion": "Li 89%"}, {"frequency_cm-1": 429, "symmetry": "B2", "area_percent_of_strongest": "<1", "kinetic_energy_and_motion": "O 82%; bends Si₂O₇ groups"}, {"frequency_cm-1": 443, "symmetry": "E", "area_percent_of_strongest": 1, "kinetic_energy_and_motion": "Li 48%, O 39%"}, {"frequency_cm-1": 465, "symmetry": "E", "area_percent_of_strongest": "<1", "kinetic_energy_and_motion": "Li 54%, O 36%"}, {"frequency_cm-1": 472, "symmetry": "A1", "area_percent_of_strongest": 6, "kinetic_energy_and_motion": "Li 61%, O 38%"}, {"frequency_cm-1": 477, "symmetry": "B1", "area_percent_of_strongest": 1, "kinetic_energy_and_motion": "Li 91%"}, {"frequency_cm-1": 482, "symmetry": "A1", "area_percent_of_strongest": 2, "kinetic_energy_and_motion": "O 54%, Li 44%"}, {"frequency_cm-1": 492, "symmetry": "B2", "area_percent_of_strongest": "<1", "kinetic_energy_and_motion": "Li 87%"}, {"frequency_cm-1": 494, "symmetry": "B1", "area_percent_of_strongest": 8, "kinetic_energy_and_motion": "O 73%, Si 20%; bends Si₂O₇ groups"}, {"frequency_cm-1": 497, "symmetry": "E", "area_percent_of_strongest": 1, "kinetic_energy_and_motion": "O 53%, Si 31%, Li 16%; bends Si₂O₇ groups"}, {"frequency_cm-1": 537, "symmetry": "A1", "area_percent_of_strongest": 3, "kinetic_energy_and_motion": "O 41%, Li 41%, Si 19%; bends Si₂O₇ groups"}, {"frequency_cm-1": 551, "symmetry": "E", "area_percent_of_strongest": 1, "kinetic_energy_and_motion": "Li 51%, O 39%"}, {"frequency_cm-1": 576, "symmetry": "B2", "area_percent_of_strongest": 1, "kinetic_energy_and_motion": "O 70%, Li 19%; bends Si₂O₇ groups"}, {"frequency_cm-1": 578, "symmetry": "B1", "area_percent_of_strongest": "<1", "kinetic_energy_and_motion": "Li 95%"}, {"frequency_cm-1": 600, "symmetry": "B2", "area_percent_of_strongest": "<1", "kinetic_energy_and_motion": "Li 71%, O 21%"}, {"frequency_cm-1": 608, "symmetry": "E", "area_percent_of_strongest": "<1", "kinetic_energy_and_motion": "Li 83%"}, {"frequency_cm-1": 632, "symmetry": "E", "area_percent_of_strongest": "<1", "kinetic_energy_and_motion": "Li 46%, O 45%"}, {"frequency_cm-1": 641, "symmetry": "A1", "area_percent_of_strongest": 8, "kinetic_energy_and_motion": "Li 70%, O 26%"}, {"frequency_cm-1": 669, "symmetry": "A1", "area_percent_of_strongest": 29, "kinetic_energy_and_motion": "Si 50%, O 42%; stretches Si–O symmetrically"}, {"frequency_cm-1": 683, "symmetry": "B2", "area_percent_of_strongest": "<1", "kinetic_energy_and_motion": "Si 48%, O 36%, Li 15%; stretches Si–O symmetrically"}, {"frequency_cm-1": 862, "symmetry": "E", "area_percent_of_strongest": 1, "kinetic_energy_and_motion": "O 79%, Si 21%; stretches Si–O"}, {"frequency_cm-1": 892, "symmetry": "E", "area_percent_of_strongest": "<1", "kinetic_energy_and_motion": "O 81%; stretches Si–O antisymmetrically"}, {"frequency_cm-1": 897, "symmetry": "A1", "area_percent_of_strongest": 100, "kinetic_energy_and_motion": "O 74%, Si 26%; stretches Si–O"}, {"frequency_cm-1": 900, "symmetry": "B2", "area_percent_of_strongest": "<1", "kinetic_energy_and_motion": "O 73%, Si 25%; stretches Si–O"}, {"frequency_cm-1": 963, "symmetry": "E", "area_percent_of_strongest": "<1", "kinetic_energy_and_motion": "O 63%, Si 37%; stretches Si–O antisymmetrically"}, {"frequency_cm-1": 969, "symmetry": "B1", "area_percent_of_strongest": 4, "kinetic_energy_and_motion": "O 60%, Si 40%; stretches Si–O antisymmetrically"}, {"frequency_cm-1": 980, "symmetry": "E", "area_percent_of_strongest": 2, "kinetic_energy_and_motion": "O 58%, Si 41%; stretches Si–O antisymmetrically"}, {"frequency_cm-1": 1007, "symmetry": "A1", "area_percent_of_strongest": 39, "kinetic_energy_and_motion": "O 64%, Si 35%; stretches Si–O"}, {"frequency_cm-1": 1009, "symmetry": "B2", "area_percent_of_strongest": "<1", "kinetic_energy_and_motion": "O 61%, Si 37%; stretches Si–O antisymmetrically"}], "optical_modes_by_where_symmetry_allows_them": {"Raman": "13A1 + 9B1", "Raman and infrared": "12B2 + 22E", "neither Raman nor infrared": "9A2"}, "mean_electronic_permittivity": 2.56}, "ground_state": {"method": "r²SCAN", "program": "dft", "energy_above_hull_meV_per_atom": 16, "magnetic_order": "none"}, "notes_on_the_results": {"notes": ["In the vibration at 897 cm⁻¹, with the largest move of an atom taken as 0.1 Å, the first-order changes of length include −0.04 to +0.15 Å for Si–O (1.61 to 1.70 Å long, and changing most at 1.62) and −0.04 to 0.00 Å for Li–O (1.91 to 2.27 Å long, and changing most at 2.02).", "For the three strongest lines, the sites with at least 15% of the kinetic energy are: O2 (58%), Si (26%) and O3 (15%) in the A1 line at 897 cm⁻¹; O3 (58%) and Si (35%) in the A1 line at 1007 cm⁻¹; Si (50%), O3 (18%) and O1 (16%) in the A1 line at 669 cm⁻¹. An element's sites are numbered in the structure's order.", "Polar modes are given at their transverse frequencies, with only the Raman area that is scattered within about 15 cm⁻¹ of those. Their longitudinal and oblique waves scatter at other frequencies, up to 1073 cm⁻¹, and are left out of the lines, the total and the shares.", "A separate calculation of its harmonic spectrum, by frozen waves, found no imaginary mode at its own wavevectors."]}, "run_times": {"this_property": ["r²SCAN DFPT Γ-point phonons, permittivity and Born charges with their ground state (30 atoms, 45 k-points, further k-points of its own for the field's response): 2.9 min on 4 vCPUs (Intel Xeon 6975P-C).", "r²SCAN DFPT Raman tensors and χ⁽²⁾ with their ground state (30 atoms, 16 k-points, 45-point k-mesh for the density and further k-points of its own for the field's response): 52 s on 16 vCPUs (AMD EPYC).", "Together these used 26 vCPU-minutes."]}}